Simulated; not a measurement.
{"formula": "La4Ir", "space_group": "Cmce", "property": "Mössbauer parameters", "of": {"nucleus": "193Ir"}, "method": {"name": "r²SCAN", "program": "dft", "known_error": "These runs use the DFT code's usual PAW data, as the ground state did."}, "notes": ["The hyperfine field rests on the calculated magnetic order, leaves out its orbital and dipolar parts, which can be as large, and isn't given as a value. It has hardly been tested at this nucleus, and may be several times off.", "Spin–orbit coupling is left out, which can move the gradients at and beside Ir. In our tests it moved some heavy elements' by next to nothing, and Bi's in Bi₂Se₃ by over half.", "The gradients are those of the magnetic state, whose order, uneven filling of the orbitals or slight distortion can give a site a gradient or an asymmetry that the structure's symmetry forbids.", "The remaining notes are on the crystal's structure and ground state.", "r²SCAN can give a metal moments that are too large, or that the real one lacks, and can choose the wrong order."], "values": {"sites": {"Ir": {"isomer_shift_mm_per_s": 3.68, "quadrupole_splitting_mm_per_s": 0.99, "Vzz_1e21_V_per_m2": 6.13, "asymmetry": 0.5, "Vzz_axis": "at 45° to its shortest bond (to La)", "contact_hyperfine_field_T": null}}}, "structure": {"cell": {"a": 8.062, "b": 13.48, "c": 6.639}, "sites": [["La", "8e", 0.25, 0.0887, 0.25], ["La", "8f", 0, 0.1711, 0.74], ["Ir", "4a", 0, 0, 0]], "relaxed_in": "r²SCAN", "starting_structure": "a calculated one from the Alexandria database"}, "ground_state": {"method": "r²SCAN", "program": "dft", "energy_above_hull_meV_per_atom": null, "magnetic_order": "ferromagnetic", "kind_of_order_is_decided_in_this_method": false}, "notes_on_the_results": {"notes": ["The parameters are for atoms at rest. Velocities are for the γ ray of 73 keV. The splitting has the sign of eQVzz, for the ground level's tabulated quadrupole moment Q of +751 mb (Stone, IAEA, INDC(NDS)-0833, 2021).", "At Ir the calculation gives a contact hyperfine field of −7.6 T, counted as positive along the crystal's net spin moment.", "By Löwdin's projections in the DFT code, Ir's d orbitals hold 8.06 electrons, and dxy + dx²−y² − (dxz + dyz)/2 − dz² is −0.02, with z along the axis of Vzz. These counts move charge from anions to cations, so they compare only between sites with like neighbours, and to about 0.03 electron. A positive imbalance makes Vzz more positive, but uneven p orbitals, which aren't counted, often outweigh it.", "The isomer shift is against Ir metal, from the density at the nucleus by a straight line that is fitted to the measured shifts of 7 sites. So few sites make the known error itself unsure, and five of them are complex ions, which we calculated in salts of our own choice.", "The remaining notes are on the crystal's structure and ground state.", "We don't give the energy above the hull, which is in doubt."]}, "run_times": {"this_property": ["r²SCAN single point with electric field gradients (10 atoms, 1,152 k-points, spin-polarised): 7.6 min on 16 vCPUs (Intel Xeon).", "r²SCAN single point with electric field gradients on a coarser k-mesh as a check (10 atoms, 512 k-points, spin-polarised): 4.3 min on 16 vCPUs (Intel Xeon).", "r²SCAN single point (10 atoms, 240 k-points, spin-polarised): 82 s on 16 vCPUs (Intel Xeon).", "Together these used 3.5 vCPU-hours."]}}